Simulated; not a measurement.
{"formula": "La", "space_group": "P6_3/mmc", "property": "Bader charges", "method": {"name": "r²SCAN, with Bader's analysis of the density", "program": "our DFT code", "known_error": "In our tests on over 100 crystals, our DFT code's and VASP's mean charges of an element differed by 0.01 e in the median, and by about 0.3 e at most, in perchlorates, where our DFT code's match a calculation with all the electrons."}, "notes": ["Sites are numbered by element in the order of the structure's list, and are given only where an element's atoms differ by 0.05 e or more.", "A Bader charge is not an oxidation state: in a salt it's usually smaller, and in an alloy it also counts how the atoms share the space.", "Our own script averages the atoms' charges, and gives any maximum of the density on a bond between two like atoms of a non-metal or metalloid to those atoms.", "Electrons between the atoms, as in an electride, count as an atom's unless the density has a maximum there."], "values": {"mean_charges_e": {"La": 0.0}, "charges_of_unlike_sites_e": {"La1": 0.09, "La2": -0.09}, "mean_basin_volumes_Å3": {"La": 37.3}}, "structure": {"cell": {"a": 3.781, "c": 12.035}, "sites": [["La", "2a", 0, 0, 0], ["La", "2c", "1/3", "2/3", 0.25]], "relaxed_in": "r²SCAN", "starting_structure": "a measured one from the Crystallography Open Database"}, "ground_state": {"method": "r²SCAN", "program": "our DFT code", "energy_above_hull_meV_per_atom": 0, "magnetic_order": "none"}, "run_times": {"this_property": ["Our DFT code, r²SCAN single point with Bader charges (4 atoms, 1,800 k-points): 20 s on 4 vCPUs (Intel Xeon)."]}}